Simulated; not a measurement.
{"material": "amorphous Si₆₂B₂₈Ca₁₀ oxynitride with 58% N", "nominal_atomic_percent": {"B": 11.84, "Ca": 4.23, "N": 33.47, "O": 24.24, "Si": 26.22}, "how_its_cells_were_made": "The learned potential PET-MAD-S 1.6 cooled 6 melts of about 102 atoms (starting temperature 3600 to 4400 K) at 99 to 120 K/ps, with its pressure corrected to DFT's, to 45% of their starting temperature, and then to 300 K in a few ps. VASP, in r²SCAN+rVV10 without spin, then relaxed each glass's atoms and volume at 0 K. Springs kept the hot anions from pairing. So fast a quench leaves more disorder than a real glass has, and the composition may really crystallise or unmix.", "cell": "Number 3 of 6. One cell's values scatter about the glass's.", "atoms_in_the_cell": {"B": 12, "Ca": 4, "N": 34, "O": 25, "Si": 27}, "structure": {"method": "A learned potential's quench, last relaxed in r²SCAN+rVV10 by our DFT code.", "cubic_cell_side_angstrom": 10.724, "positions_angstrom": {"B": [[9.86, 2.01, 4.04], [9.96, 5.83, 5.58], [4.54, 7.4, 0.08], [7.51, 9.08, 0.77], [7.1, 1.29, 7.95], [7.29, 0.75, 10.22], [0.68, 7.77, 5.9], [3.42, 8.99, 1.74], [3.06, 4.43, 6.18], [4.99, 5.02, 7.72], [5.43, 3.77, 9.76], [9.05, 1.95, 9.05]], "Ca": [[8.58, 8.23, 6.57], [4.9, 9.99, 9.48], [8.22, 4.7, 7.69], [8.44, 6.89, 2.03]], "N": [[0.2, 5.1, 4.77], [2.5, 5.22, 3.03], [4.61, 10.15, 5.67], [8.36, 8.18, 0.14], [4.37, 2.8, 9.5], [8.31, 2.1, 7.8], [1.26, 4.38, 9.46], [8.51, 1.58, 10.36], [6.31, 8.98, 7.67], [2.91, 3.33, 1.07], [4.51, 9.86, 2.82], [4.02, 4.12, 7.2], [2.98, 1.91, 3.38], [7.73, 6.82, 8.4], [6.74, 9.11, 4.89], [9.77, 0.0, 6.44], [2.29, 3.42, 5.54], [0.39, 2.24, 4.61], [6.97, 8.81, 2.13], [8.62, 2.1, 4.85], [2.05, 0.55, 5.88], [2.49, 10.19, 1.52], [10.44, 2.13, 9.24], [0.98, 7.59, 4.43], [5.72, 3.69, 0.43], [1.34, 5.79, 0.73], [7.14, 0.38, 3.12], [6.46, 0.9, 9.08], [4.37, 7.58, 4.52], [2.79, 5.8, 5.78], [6.9, 10.37, 0.39], [4.75, 1.14, 1.32], [0.99, 8.87, 6.76], [5.18, 6.35, 7.2]], "O": [[0.11, 0.51, 0.81], [4.28, 1.4, 7.15], [6.8, 5.62, 2.11], [0.0, 3.69, 7.08], [3.17, 9.9, 8.07], [9.89, 6.15, 9.79], [4.25, 8.66, 0.58], [5.3, 7.43, 9.66], [1.08, 9.39, 9.97], [9.17, 8.69, 3.76], [2.74, 7.84, 2.21], [8.66, 5.63, 5.72], [0.5, 10.15, 4.24], [9.85, 8.46, 8.57], [1.44, 7.13, 8.86], [7.18, 3.07, 2.59], [4.01, 6.27, 0.63], [0.23, 8.82, 1.86], [0.15, 3.16, 0.92], [10.52, 6.83, 6.42], [7.01, 0.65, 6.6], [9.47, 1.79, 2.73], [2.1, 2.29, 8.11], [5.89, 4.6, 8.73], [4.82, 3.92, 2.92]], "Si": [[3.68, 2.62, 8.0], [3.43, 0.02, 6.75], [0.8, 5.99, 9.82], [0.77, 8.61, 8.53], [0.59, 10.37, 5.9], [0.78, 3.13, 8.44], [7.89, 1.86, 3.29], [6.17, 7.42, 8.25], [7.66, 9.46, 3.51], [6.18, 4.21, 2.0], [6.01, 10.55, 1.87], [10.15, 1.83, 0.23], [1.68, 5.97, 4.38], [6.15, 9.91, 6.32], [4.18, 6.75, 5.86], [4.38, 2.57, 0.46], [8.86, 7.46, 9.48], [2.07, 1.85, 4.81], [3.24, 3.62, 2.76], [2.69, 6.32, 1.65], [0.98, 9.89, 0.8], [1.46, 4.04, 0.44], [0.58, 3.66, 5.52], [8.69, 1.22, 6.3], [0.13, 8.79, 3.48], [3.49, 0.57, 2.35], [4.95, 9.11, 4.36]]}}, "density": {"method": "The volume that VASP's r²SCAN+rVV10 gave after the learned potential's quench.", "known_error": "It was 4% from the measured density (root mean square) in 45 oxide glasses and dense films.", "g_per_cm3": 2.59}, "thermal_conductivity": {"method": "Calculated by the harmonic theory of Allen and Feldman, in r²SCAN+rVV10 without spin, by our plane-wave PAW DFT code. That relaxed the cell's atoms again at its volume, to 0.003 eV/Å, and found its force constants by perturbation theory, at 500 eV and Γ. They were interpolated to 4×4×4 wavevectors, with the long-ranged forces of the Born charges. A mode's diffusivity sums its couplings to the others by the heat flux, and we gave that sum's delta function a Gaussian's standard deviation of 1.8 meV, which is four spacings of the lower half of the modes. The modes have Bose–Einstein statistics, and the structure is frozen at every temperature. Anharmonicity, the long free paths of sound waves, any electrons' heat and a film's interfaces are left out.", "known_error": "It usually reads low, and it failed its check on films. For about 55 bulk oxide glasses at room temperature, it gave a median 0.8 of the measured value, and 0.65 to 1.1 for eight in ten. About a quarter of those were measured as diffusivities, which we multiplied by our own heat capacities. For 19 oxide and nitride films the median was 0.8 too, but that range was 0.5 to 1.6, and it predicted the changes between one laboratory's films no better than assuming none. In–Zn and In–Ga–Zn oxides read 0.45 to 0.75, and no oxide of Hf or Zr could be checked. Other temperatures are nearly unchecked, and the cold values can be much lower still, as Si₃N₄'s was at 100 K.", "at_300_k_w_per_m_k": 0.973, "along_x_y_and_z_at_300_k_w_per_m_k": [0.962, 0.945, 1.01], "by_temperature_w_per_m_k": {"100 K": 0.4, "150 K": 0.607, "200 K": 0.765, "250 K": 0.883, "300 K": 0.973, "400 K": 1.1, "500 K": 1.17, "600 K": 1.22}}, "dielectric_response": {"method": "Perturbation theory in r²SCAN+rVV10 by our DFT code, on a shifted 2×2×2 mesh, with the ions' part from the harmonic modes at Γ. One soft mode can dominate that part in a cell.", "known_error": "These weren't themselves checked against measurements. In 356 oxide cells both constants were a median 2% above those of a method in VASP, whose static constant erred by about 25% against measured oxides. That one was 1.6 to 1.8 times too high for five of nine films with much La or Zr, and only 0.4 to 0.6 of the four highest measured constants, those of Nb₂O₅, SrTa₂O₆, LaLuO₃ and a bismuth borate.", "electronic_dielectric_constant": 3.18, "static_dielectric_constant": 7.56, "mean_born_charges_e": {"B": 2.02, "Ca": 2.38, "N": -2.19, "O": -1.87, "Si": 3.24}}, "run_times": ["r²SCAN+rVV10 relaxation, perturbation theory with a field and Allen–Feldman sums in our DFT code (102 atoms): 432 s on 16 vCPUs (AMD EPYC)."]}